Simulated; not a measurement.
{"formula": "Tl2Cd3Cl8", "space_group": "C2/m", "property": "effective masses", "method": {"name": "r²SCAN+rVV10 without spin–orbit coupling or phonons, as the bare bands' conductivity masses, averaged over each edge's carriers at 300 K", "program": "The DFT code and BoltzTraP2 26.3.1", "known_error": "In our tests against HSE06 with spin–orbit coupling, r²SCAN's mean masses were 8% off for the electrons of 12 semiconductors and 13% off for the holes of nine, which were mostly too light."}, "notes": ["A carrier's mass is the harmonic mean over directions.", "The distance to the next band is the least at one k-point, among the states within 0.1 eV of the edge.", "Spin–orbit coupling on its heavy atoms can change the masses markedly.", "Coordinates of k are in the reciprocal axes of the conventional cell.", "The remaining notes are on the crystal's structure and ground state.", "Without spin–orbit coupling, the gap in r²SCAN+rVV10 of a halide of Tl or Pb is typically about 10% too narrow.", "With spin–orbit coupling a gap in r²SCAN+rVV10 is usually too narrow, so it needn't be nearer the real one than the gap without."], "values": {"electron_mass_mₑ": 0.55, "electron_masses_by_direction_mₑ": {"at 21° from the normal to the ab plane": 0.38, "along b": 0.56, "along [10−1]": 0.97}, "electron_density_of_states_mass_mₑ": 0.56, "effective_density_of_conduction_states_at_300_K_per_cm3": 1e+19, "conduction_bottom_at": "zone-boundary point k = (1, 0, 0)", "distance_to_the_next_conduction_band_eV": 0.33, "hole_mass_mₑ": 1.8, "hole_masses_by_direction_mₑ": {"at 8° from a": 1.1, "along b": 2.1, "at 8° from the normal to the ab plane": 4.2}, "hole_density_of_states_mass_mₑ": 4.3, "effective_density_of_valence_states_at_300_K_per_cm3": 2.2e+20, "valence_top_at": "near k = (0.95, 0.38, −0.06)", "distance_to_the_next_valence_band_eV": 0.07}, "structure": {"cell": {"a": 15.243, "b": 7.735, "c": 6.749, "beta": 107.56}, "sites": [["Tl", "4i", 0.2661, 0, 0.8337], ["Cd", "2a", 0, 0, 0], ["Cd", "4h", 0, 0.2589, 0.5], ["Cl", "4i", 0.0999, 0, 0.4017], ["Cl", "4i", 0.3891, 0, 0.5457], ["Cl", "8j", 0.0981, 0.2356, 0.8915]], "relaxed_in": "r²SCAN+rVV10", "starting_structure": "a calculated one from the Alexandria database"}, "ground_state": {"method": "r²SCAN+rVV10", "program": "dft", "energy_above_hull_meV_per_atom": 42, "magnetic_order": "none"}, "run_times": {"this_property": ["r²SCAN+rVV10 single point with band energies, 6 runs (13 atoms, 30 k-points): from 7 s (bands at 44 k-points) to 55 s (bands at 320 k-points) on 16 vCPUs (Intel Xeon), summing to 2.5 min.", "r²SCAN+rVV10 single point with band energies (13 atoms, 30 k-points, bands at 1 k-point): 14 s on 4 vCPUs (Intel Xeon).", "BoltzTraP2, band interpolation and Boltzmann transport (13 atoms, 4 bands, 636 irreducible k-points): 16 s on 4 vCPUs (AMD EPYC).", "Together these used 41 vCPU-minutes."]}}